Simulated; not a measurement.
{"formula": "Y2Ir3Ge4", "space_group": "Cmce", "property": "plasma frequency and Fermi velocity", "method": {"name": "r²SCAN", "program": "The DFT code and BoltzTraP2 26.3.1", "known_error": "In our tests on 28 metals, its plasma frequencies missed the measured ones by 13% in the median and were mostly too high, most of all in the magnets Fe and FeSn, at 1.7 and 2.6 times the measured."}, "notes": ["BoltzTraP2 interpolated the bands from 840 irreducible k-points. The sums over the Fermi surface are at 300 K, without spin–orbit coupling. The plasma frequency is Drude's, unscreened. All electrons are taken to have one mean free path λ, which isn't calculated. Correlations that make electrons heavier are left out."], "structure": {"cell": {"a": 5.697, "b": 14.869, "c": 7.383}, "sites": [["Y", "8f", 0, 0.1105, 0.4093], ["Ir", "4a", 0, 0, 0], ["Ir", "8e", 0.25, 0.2736, 0.25], ["Ge", "8e", 0.25, 0.4411, 0.25], ["Ge", "8f", 0, 0.1817, 0.0296]], "relaxed_in": "r²SCAN", "starting_structure": "a calculated one from the Alexandria database"}, "values": {"plasma_frequency_eV": 3.27, "rms_fermi_velocity_1e5_m_per_s": 4.49, "resistivity_times_mean_free_path_1e-16_ohm_m2": 23.3, "lowest_plasma_frequency_eV": 2.94, "highest_plasma_frequency_eV": 3.75, "resistivity_times_mean_free_path_along_best_axis_1e-16_ohm_m2": 18.8, "resistivity_times_mean_free_path_along_worst_axis_1e-16_ohm_m2": 33.5}, "ground_state": {"method": "r²SCAN", "program": "dft", "energy_above_hull_meV_per_atom": 58, "magnetic_order": "none"}, "notes_on_the_results": {"notes": ["The plasma frequency is 3.75 eV along c, 3.07 along a and 2.94 along b, with a root mean square of 3.27. On their own k-mesh, these sums have 0.35 states per eV and atom at the Fermi level.", "The resistivity times λ is 18.8 × 10⁻¹⁶ Ω m² along c, 21.9 along a and 33.5 along b, with a harmonic mean of 23.3."]}, "run_times": {"this_property": ["r²SCAN single point with band energies, 7 runs (18 atoms, 160 k-points): from 22 s (bands at 51 k-points) to 2.1 min (bands at 840 k-points) on 16 vCPUs (Intel Xeon), summing to 7.1 min.", "BoltzTraP2, band interpolation and Boltzmann transport, 4 runs (18 atoms, 7 bands): from 4 s (51 irreducible k-points) to 8 s (840 irreducible k-points) on 4 vCPUs (Intel Xeon), summing to 21 s.", "Together these used 1.9 vCPU-hours."]}}